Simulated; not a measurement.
{"series": "exchange with a surface group, as the reaction changes (crystal: InP; face: (111)A-2×2; cover of the other sites: none; other atom's group: H; at a surface In atom)", "what_changes": "the reaction", "about": "These values are gathered from the members' own records, and the series may have further members that aren't given here. A pair of members is compared in the methods that have both. The methods disagree on it if two put it in opposite orders, each by more than any stated margin, and it's otherwise too close to tell if one is within that margin. Signs are counted likewise. A percentage is null where the mean size is within the margin. Agreement between methods doesn't show that they're right.", "quantities": [{"quantity": "the barrier from the lowest earlier minimum on the surface to the saddle, in eV", "methods_and_checks": ["Plane-wave PAW DFT on slabs in the DFT code, with no zero-point terms. A learned potential proposed the structures, r²SCAN+rVV10 converged them, and any other method is a single point on those. This sort of step hasn't been checked against measurements. Where 17 of our saddles' energies from the gas were set against experiments, mostly for small molecules on silicon and metals, r²SCAN+rVV10 was off by 0.38 eV on average (70% of their mean size), and too low in 16. On the same structures the error was 0.30 eV (55%) in rev-vdW-DF2, 0.28 eV (51%) in RPBE. RPBE has no dispersion term, so can put a state that dispersion binds, as it does a large adsorbed molecule, far too high. The methods' agreement is therefore also counted without it."], "members": [{"member": "AsH₂C(CH₃)₃(g) + CH₃* → AsHC(CH₃)₃* + CH₄(g)", "r²SCAN+rVV10": 0.9, "HSE06-D3(BJ)": 0.95, "rev-vdW-DF2": 0.9, "RPBE": 1.04, "ωB97M-V": 1.16}, {"member": "AsH₂C(CH₃)₃(g) + Cl* → AsHC(CH₃)₃* + HCl(g)", "note": "Its own record lists a doubt. It counts from the gas bound at another site.", "r²SCAN+rVV10": 1.48, "HSE06-D3(BJ)": 1.49, "rev-vdW-DF2": 1.31, "RPBE": 1.35, "ωB97M-V": 1.7}, {"member": "AsH₃(g) + CH₃* → AsH₂* + CH₄(g)", "r²SCAN+rVV10": 0.8, "HSE06-D3(BJ)": 0.84, "rev-vdW-DF2": 0.82, "RPBE": 0.94, "ωB97M-V": 1.06}, {"member": "AsH₃(g) + Cl* → AsH₂* + HCl(g)", "note": "Its own record lists a doubt. It counts from the gas bound at another site. Its saddle is very loose, or another motion's.", "r²SCAN+rVV10": 1.12, "HSE06-D3(BJ)": 1.11, "rev-vdW-DF2": 1.01, "RPBE": 1.01, "ωB97M-V": 1.17}, {"member": "H₂(g) + CH₃* → H* + CH₄(g)", "r²SCAN+rVV10": 1.22, "HSE06-D3(BJ)": 1.29, "rev-vdW-DF2": 1.25, "RPBE": 1.39, "ωB97M-V": 1.53}, {"member": "H₂(g) + Cl* → H* + HCl(g)", "note": "Only a part of the step has a saddle."}], "agreement": {"margin": 0.03, "all methods but RPBE": {"on_each_member's_sign": {"agree": 5, "disagree": 0}, "on_each_pair's_order": {"agree": 9, "disagree": 0, "too_close_to_tell": 1}}, "all methods": {"on_each_member's_sign": {"agree": 5, "disagree": 0}, "on_each_pair's_order": {"agree": 8, "disagree": 1, "too_close_to_tell": 1}}, "HSE06-D3(BJ) against r²SCAN+rVV10": {"on_each_member's_sign": {"agree": 5, "disagree": 0}, "on_each_pair's_order": {"agree": 10, "disagree": 0}, "mean_difference": 0.032, "mean_absolute_difference_as_percent_of_the_mean_size": 3.3, "mean_absolute_difference_in_changes_between_members_as_percent_of_their_mean_size": 11.9}, "rev-vdW-DF2 against r²SCAN+rVV10": {"on_each_member's_sign": {"agree": 5, "disagree": 0}, "on_each_pair's_order": {"agree": 10, "disagree": 0}, "mean_difference": -0.046, "mean_absolute_difference_as_percent_of_the_mean_size": 6.0, "mean_absolute_difference_in_changes_between_members_as_percent_of_their_mean_size": 31.5}, "ωB97M-V against r²SCAN+rVV10": {"on_each_member's_sign": {"agree": 5, "disagree": 0}, "on_each_pair's_order": {"agree": 9, "disagree": 0, "too_close_to_tell": 1}, "mean_difference": 0.22, "mean_absolute_difference_as_percent_of_the_mean_size": 19.9, "mean_absolute_difference_in_changes_between_members_as_percent_of_their_mean_size": 33.3}, "RPBE against r²SCAN+rVV10": {"on_each_member's_sign": {"agree": 5, "disagree": 0}, "on_each_pair's_order": {"agree": 8, "disagree": 1, "too_close_to_tell": 1}, "mean_difference": 0.042, "mean_absolute_difference_as_percent_of_the_mean_size": 12.5, "mean_absolute_difference_in_changes_between_members_as_percent_of_their_mean_size": 50.6}}}, {"quantity": "the largest rise on the whole way from the reactants to the products, any desorption included, in eV", "methods_and_checks": ["Plane-wave PAW DFT on slabs in the DFT code, with no zero-point terms. A learned potential proposed the structures, r²SCAN+rVV10 converged them, and any other method is a single point on those. This sort of step hasn't been checked against measurements. Where 17 of our saddles' energies from the gas were set against experiments, mostly for small molecules on silicon and metals, r²SCAN+rVV10 was off by 0.38 eV on average (70% of their mean size), and too low in 16. On the same structures the error was 0.30 eV (55%) in rev-vdW-DF2, 0.28 eV (51%) in RPBE. RPBE has no dispersion term, so can put a state that dispersion binds, as it does a large adsorbed molecule, far too high. The methods' agreement is therefore also counted without it."], "members": [{"member": "AsH₂C(CH₃)₃(g) + CH₃* → AsHC(CH₃)₃* + CH₄(g)", "r²SCAN+rVV10": 0.9, "HSE06-D3(BJ)": 0.95, "rev-vdW-DF2": 0.9, "RPBE": 1.04, "ωB97M-V": 1.16}, {"member": "AsH₂C(CH₃)₃(g) + Cl* → AsHC(CH₃)₃* + HCl(g)", "note": "Its own record lists a doubt. It counts from the gas bound at another site.", "r²SCAN+rVV10": 1.75, "HSE06-D3(BJ)": 1.76, "rev-vdW-DF2": 1.53, "RPBE": 1.35, "ωB97M-V": 1.88}, {"member": "AsH₃(g) + CH₃* → AsH₂* + CH₄(g)", "r²SCAN+rVV10": 0.8, "HSE06-D3(BJ)": 0.84, "rev-vdW-DF2": 0.82, "RPBE": 0.94, "ωB97M-V": 1.06}, {"member": "AsH₃(g) + Cl* → AsH₂* + HCl(g)", "note": "Its own record lists a doubt. It counts from the gas bound at another site.", "r²SCAN+rVV10": 1.52, "HSE06-D3(BJ)": 1.52, "rev-vdW-DF2": 1.32, "RPBE": 1.01, "ωB97M-V": 1.56}, {"member": "H₂(g) + CH₃* → H* + CH₄(g)", "r²SCAN+rVV10": 1.22, "HSE06-D3(BJ)": 1.29, "rev-vdW-DF2": 1.25, "RPBE": 1.42, "ωB97M-V": 1.53}, {"member": "H₂(g) + Cl* → H* + HCl(g)", "r²SCAN+rVV10": 1.43, "HSE06-D3(BJ)": 1.41, "rev-vdW-DF2": 1.35, "RPBE": 1.15, "ωB97M-V": 1.39}], "agreement": {"margin": 0.03, "all methods but RPBE": {"on_each_member's_sign": {"agree": 6, "disagree": 0}, "on_each_pair's_order": {"agree": 12, "disagree": 1, "too_close_to_tell": 2}}, "all methods": {"on_each_member's_sign": {"agree": 6, "disagree": 0}, "on_each_pair's_order": {"agree": 10, "disagree": 4, "too_close_to_tell": 1}}, "HSE06-D3(BJ) against r²SCAN+rVV10": {"on_each_member's_sign": {"agree": 6, "disagree": 0}, "on_each_pair's_order": {"agree": 15, "disagree": 0}, "mean_difference": 0.025, "mean_absolute_difference_as_percent_of_the_mean_size": 2.5, "mean_absolute_difference_in_changes_between_members_as_percent_of_their_mean_size": 9.2}, "rev-vdW-DF2 against r²SCAN+rVV10": {"on_each_member's_sign": {"agree": 6, "disagree": 0}, "on_each_pair's_order": {"agree": 14, "disagree": 0, "too_close_to_tell": 1}, "mean_difference": -0.075, "mean_absolute_difference_as_percent_of_the_mean_size": 7.2, "mean_absolute_difference_in_changes_between_members_as_percent_of_their_mean_size": 29.2}, "ωB97M-V against r²SCAN+rVV10": {"on_each_member's_sign": {"agree": 6, "disagree": 0}, "on_each_pair's_order": {"agree": 13, "disagree": 1, "too_close_to_tell": 1}, "mean_difference": 0.16, "mean_absolute_difference_as_percent_of_the_mean_size": 13.6, "mean_absolute_difference_in_changes_between_members_as_percent_of_their_mean_size": 37.2}, "RPBE against r²SCAN+rVV10": {"on_each_member's_sign": {"agree": 6, "disagree": 0}, "on_each_pair's_order": {"agree": 10, "disagree": 4, "too_close_to_tell": 1}, "mean_difference": -0.118, "mean_absolute_difference_as_percent_of_the_mean_size": 21.9, "mean_absolute_difference_in_changes_between_members_as_percent_of_their_mean_size": 82.0}}}, {"quantity": "the saddle's energy from the gas, in eV", "methods_and_checks": ["Plane-wave PAW DFT on slabs in the DFT code, with no zero-point terms. A learned potential proposed the structures, r²SCAN+rVV10 converged them, and any other method is a single point on those. This sort of step hasn't been checked against measurements. Where 17 of our saddles' energies from the gas were set against experiments, mostly for small molecules on silicon and metals, r²SCAN+rVV10 was off by 0.38 eV on average (70% of their mean size), and too low in 16. On the same structures the error was 0.30 eV (55%) in rev-vdW-DF2, 0.28 eV (51%) in RPBE. RPBE has no dispersion term, so can put a state that dispersion binds, as it does a large adsorbed molecule, far too high. The methods' agreement is therefore also counted without it."], "members": [{"member": "AsH₂C(CH₃)₃(g) + CH₃* → AsHC(CH₃)₃* + CH₄(g)", "r²SCAN+rVV10": 0.06, "HSE06-D3(BJ)": -0.08, "rev-vdW-DF2": 0.2, "RPBE": 1.02, "ωB97M-V": 0.27}, {"member": "AsH₂C(CH₃)₃(g) + Cl* → AsHC(CH₃)₃* + HCl(g)", "note": "Its own record lists a doubt.", "r²SCAN+rVV10": 0.42, "HSE06-D3(BJ)": 0.25, "rev-vdW-DF2": 0.41, "RPBE": 1.18, "ωB97M-V": 0.6}, {"member": "AsH₃(g) + CH₃* → AsH₂* + CH₄(g)", "r²SCAN+rVV10": 0.33, "HSE06-D3(BJ)": 0.25, "rev-vdW-DF2": 0.46, "RPBE": 0.94, "ωB97M-V": 0.58}, {"member": "AsH₃(g) + Cl* → AsH₂* + HCl(g)", "note": "Its own record lists a doubt. Its saddle is very loose, or another motion's.", "r²SCAN+rVV10": 0.55, "HSE06-D3(BJ)": 0.44, "RPBE": 0.94, "ωB97M-V": 0.6}, {"member": "H₂(g) + CH₃* → H* + CH₄(g)", "r²SCAN+rVV10": 1.16, "HSE06-D3(BJ)": 1.21, "rev-vdW-DF2": 1.21, "RPBE": 1.42, "ωB97M-V": 1.44}, {"member": "H₂(g) + Cl* → H* + HCl(g)", "note": "Only a part of the step has a saddle."}]}, {"quantity": "the adsorption energy, in eV", "methods_and_checks": ["Plane-wave PAW DFT on slabs in the DFT code, with no zero-point terms. A learned potential proposed the structures, r²SCAN+rVV10 converged them, and any other method is a single point on those. This sort of step hasn't been checked against measurements. Where 17 of our saddles' energies from the gas were set against experiments, mostly for small molecules on silicon and metals, r²SCAN+rVV10 was off by 0.38 eV on average (70% of their mean size), and too low in 16. On the same structures the error was 0.30 eV (55%) in rev-vdW-DF2, 0.28 eV (51%) in RPBE. RPBE has no dispersion term, so can put a state that dispersion binds, as it does a large adsorbed molecule, far too high. The methods' agreement is therefore also counted without it."], "members": [{"member": "AsH₂C(CH₃)₃(g) + CH₃* → AsHC(CH₃)₃* + CH₄(g)", "r²SCAN+rVV10": -0.84, "HSE06-D3(BJ)": -1.04, "rev-vdW-DF2": -0.7, "RPBE": -0.02, "ωB97M-V": -0.89}, {"member": "AsH₂C(CH₃)₃(g) + Cl* → AsHC(CH₃)₃* + HCl(g)", "note": "Its own record lists a doubt.", "r²SCAN+rVV10": -1.06, "HSE06-D3(BJ)": -1.24, "rev-vdW-DF2": -0.9, "RPBE": -0.17, "ωB97M-V": -1.1}, {"member": "AsH₃(g) + CH₃* → AsH₂* + CH₄(g)", "r²SCAN+rVV10": -0.47, "HSE06-D3(BJ)": -0.59, "rev-vdW-DF2": -0.36, "RPBE": 0.0, "ωB97M-V": -0.48}, {"member": "AsH₃(g) + Cl* → AsH₂* + HCl(g)", "note": "Its own record lists a doubt.", "HSE06-D3(BJ)": -0.67, "rev-vdW-DF2": -0.45, "RPBE": -0.07, "ωB97M-V": -0.57}, {"member": "H₂(g) + CH₃* → H* + CH₄(g)", "r²SCAN+rVV10": -0.06, "HSE06-D3(BJ)": -0.09, "rev-vdW-DF2": -0.05, "RPBE": 0.04, "ωB97M-V": -0.09}, {"member": "H₂(g) + Cl* → H* + HCl(g)", "note": "In its adsorbed state a bond of the surface's own has already changed.", "r²SCAN+rVV10": -0.1, "HSE06-D3(BJ)": -0.12, "rev-vdW-DF2": -0.08, "RPBE": 0.02, "ωB97M-V": -0.12}]}, {"quantity": "the reaction energy, in eV", "methods_and_checks": ["Plane-wave PAW DFT on slabs in the DFT code, with no zero-point terms. A learned potential proposed the structures, r²SCAN+rVV10 converged them, and any other method is a single point on those. This sort of step hasn't been checked against measurements. Where 17 of our saddles' energies from the gas were set against experiments, mostly for small molecules on silicon and metals, r²SCAN+rVV10 was off by 0.38 eV on average (70% of their mean size), and too low in 16. On the same structures the error was 0.30 eV (55%) in rev-vdW-DF2, 0.28 eV (51%) in RPBE. RPBE has no dispersion term, so can put a state that dispersion binds, as it does a large adsorbed molecule, far too high. The methods' agreement is therefore also counted without it."], "members": [{"member": "AsH₂C(CH₃)₃(g) + CH₃* → AsHC(CH₃)₃* + CH₄(g)", "r²SCAN+rVV10": -1.24, "HSE06-D3(BJ)": -1.38, "rev-vdW-DF2": -1.2, "RPBE": -0.83, "ωB97M-V": -1.22}, {"member": "AsH₂C(CH₃)₃(g) + Cl* → AsHC(CH₃)₃* + HCl(g)", "note": "Its own record lists a doubt.", "r²SCAN+rVV10": 0.48, "HSE06-D3(BJ)": 0.32, "rev-vdW-DF2": 0.43, "RPBE": 0.8, "ωB97M-V": 0.44}, {"member": "AsH₃(g) + CH₃* → AsH₂* + CH₄(g)", "r²SCAN+rVV10": -1.16, "HSE06-D3(BJ)": -1.25, "rev-vdW-DF2": -1.12, "RPBE": -1.09, "ωB97M-V": -1.12}, {"member": "AsH₃(g) + Cl* → AsH₂* + HCl(g)", "note": "Its own record lists a doubt.", "r²SCAN+rVV10": 0.59, "HSE06-D3(BJ)": 0.48, "rev-vdW-DF2": 0.53, "RPBE": 0.58, "ωB97M-V": 0.6}, {"member": "H₂(g) + CH₃* → H* + CH₄(g)", "r²SCAN+rVV10": -0.42, "HSE06-D3(BJ)": -0.44, "rev-vdW-DF2": -0.38, "RPBE": -0.51, "ωB97M-V": -0.44}, {"member": "H₂(g) + Cl* → H* + HCl(g)", "r²SCAN+rVV10": 1.33, "HSE06-D3(BJ)": 1.3, "rev-vdW-DF2": 1.27, "RPBE": 1.15, "ωB97M-V": 1.27}], "agreement": {"margin": 0.03, "all methods but RPBE": {"on_each_member's_sign": {"agree": 6, "disagree": 0}, "on_each_pair's_order": {"agree": 15, "disagree": 0}}, "all methods": {"on_each_member's_sign": {"agree": 6, "disagree": 0}, "on_each_pair's_order": {"agree": 13, "disagree": 2}}, "HSE06-D3(BJ) against r²SCAN+rVV10": {"on_each_member's_sign": {"agree": 6, "disagree": 0}, "on_each_pair's_order": {"agree": 15, "disagree": 0}, "mean_difference": -0.0917, "mean_absolute_difference_as_percent_of_the_mean_size": 10.5, "mean_absolute_difference_in_changes_between_members_as_percent_of_their_mean_size": 5.5}, "rev-vdW-DF2 against r²SCAN+rVV10": {"on_each_member's_sign": {"agree": 6, "disagree": 0}, "on_each_pair's_order": {"agree": 15, "disagree": 0}, "mean_difference": -0.00833, "mean_absolute_difference_as_percent_of_the_mean_size": 5.6, "mean_absolute_difference_in_changes_between_members_as_percent_of_their_mean_size": 4.7}, "ωB97M-V against r²SCAN+rVV10": {"on_each_member's_sign": {"agree": 6, "disagree": 0}, "on_each_pair's_order": {"agree": 15, "disagree": 0}, "mean_difference": -0.00833, "mean_absolute_difference_as_percent_of_the_mean_size": 3.6, "mean_absolute_difference_in_changes_between_members_as_percent_of_their_mean_size": 3.7}, "RPBE against r²SCAN+rVV10": {"on_each_member's_sign": {"agree": 6, "disagree": 0}, "on_each_pair's_order": {"agree": 13, "disagree": 2}, "mean_difference": 0.0867, "mean_absolute_difference_as_percent_of_the_mean_size": 20.7, "mean_absolute_difference_in_changes_between_members_as_percent_of_their_mean_size": 22.4}}}]}